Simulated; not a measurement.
{"formula": "HoPtBi", "space_group": "F-43m", "property": "orbital make-up of the electronic states", "method": {"name": "r²SCAN, with Löwdin's projections of the states", "program": "our DFT code", "known_error": "In our tests on 61 crystals, our DFT code and VASP agreed within 0.05 eV on a centre and 1 point on a share nine times in ten, but another choice of orbitals often changes a share by 10 to 60% of itself, and typically moves a centre by 0.1 eV, or by 0.3 for an early metal's d and 0.7 for a metal's p."}, "notes": ["Our DFT code projects the states on free atoms' orbitals, made orthogonal by Löwdin's method, and our own script averages over energy, so counts and shares are approximate.", "A shell's centre is the mean energy of the middle 80% of its filled states, over all its element's atoms, and its marks are the means around their 10% and 90% points. Its count includes its share of the bonds, so a formally empty shell has one too.", "Energies are from the Fermi level, and states are counted down to −12 eV, or −17 for Ho 5d, Bi 6s and Bi 6p. A shell may have gaps between its marks, so its centre is a mean and needn't be a level. Weight in a distant band can pull a mark far out, and the centre too.", "Densities of states are of both spins, and are converged to about 5%, except beside narrow peaks and in dips. Those at the Fermi level are averaged over about 0.1 eV, so beside a steep edge they take in its tail.", "The rest of the states lies in shells that aren't named, such as most elements' outer s, or in no orbital, as between the atoms. Most metals' empty p shells aren't projected on, so their neighbours' counts and shares take in part of that weight.", "The d shell of Ho is wide enough to take in part of the neighbours' states, so its weight in the filled states and at the Fermi level can be too high.", "These states are calculated without spin–orbit coupling, which would split Bi 6p and Pt 5d.", "The remaining notes are on the crystal's structure and ground state.", "Ho is calculated as trivalent, with its 4f electrons held in the core, so their moment and levels are left out. Its PAW file is pslibrary's, regenerated with an added f projector that was set by agreement with VASP.", "The ground state's values with spin–orbit coupling are our DFT code's without it, plus the changes that VASP finds in r²SCAN, since our DFT code can't add it with our PAW files that hold 4f electrons in the core."], "caution": "The crystal's structure or ground state is in some doubt; see the notes after the results.", "structure": {"cell": {"a": 6.668}, "sites": [["Ho", "4a", 0, 0, 0], ["Pt", "4c", 0.25, 0.25, 0.25], ["Bi", "4b", 0.5, 0.5, 0.5]], "relaxed_in": "r²SCAN", "starting_structure": "a calculated one from the Materials Project"}, "values": {"filled_shells": {"Ho 5d": {"electrons_per_atom": 2.1, "centre_eV": -3.07, "lower_mark_eV": null, "upper_mark_eV": -1.0}, "Pt 5d": {"electrons_per_atom": 9.0, "centre_eV": -3.87, "lower_mark_eV": -4.9, "upper_mark_eV": -2.5}, "Bi 6s": {"electrons_per_atom": 1.7, "centre_eV": -11.84, "lower_mark_eV": -12.2, "upper_mark_eV": -7.7}, "Bi 6p": {"electrons_per_atom": 3.5, "centre_eV": -3.51, "lower_mark_eV": -5.8, "upper_mark_eV": -1.3}}, "states_at_the_fermi_level_per_eV_per_atom": 0.015, "mean_states_per_eV_per_atom_in_ranges_from_the_fermi_level": {"−1.5 to 0 eV": 0.36, "−0.3 to 0 eV": 0.034, "0 to 0.3 eV": 0.02, "0 to 1.5 eV": 0.34}, "shares_at_the_fermi_level_percent": {"Ho 5d": 65, "Bi 6p": 18, "Bi 6s": 3, "Pt 5d": 2, "the rest": 12}, "states_at_the_fermi_level_per_eV_per_atom_of_its_element": {"Ho 5d": 0.03, "Pt 5d": 0.001, "Bi 6s": 0.002, "Bi 6p": 0.008}}, "ground_state": {"method": "r²SCAN", "program": "our DFT code", "energy_above_hull_meV_per_atom": 0, "magnetic_order_without_4f_moments": "none"}, "notes_on_the_results": {"notes": ["Part of Ho 5d lies far down, among the s bands, which pull its lower mark down to −7.7 eV, so that isn't given as a value.", "Within 1.5 eV of the Fermi level the density of states, per eV and atom and averaged over about 0.1 eV, is highest (1.01) at the lower end of that range. Within 1.5 eV of the Fermi level it is lowest (0.010) at +0.05 eV.", "The remaining notes are on the crystal's structure and ground state.", "The ground state's bands, in r²SCAN, touch or overlap only slightly, and that functional can close a real gap."]}, "run_times": {"this_property": ["Our DFT code, r²SCAN single point with density of states (3 atoms, 9×9×9 k-mesh, 17×17×17 k-mesh for the density of states): 15 s on 4 vCPUs (AMD EPYC)."]}}